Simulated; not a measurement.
{"formula": "Cu5O2(PO4)2", "space_group": "P-1", "property": "dielectric response", "method": {"name": "r²SCAN finite displacements for the vibrations and the Born charges, by forces and Berry phases, and HSE06 perturbation theory for the electronic permittivity, at 0 K, in its magnetic order", "program": "dft", "known_error": "In our tests of this method on magnetic insulators in which HSE06 gave a value, most of them with a U, the electronic permittivity was typically 5% from the measured one (12 crystals, whose mean errors reached 10%), and the static one typically 7% (15, many measured at room temperature, whose mean errors reached 21%)."}, "notes": ["Perturbation theory here doesn't take r²SCAN with spin, so the electronic permittivity is HSE06's, on the same structure.", "The indices and the reflectance, at normal incidence, hold well below the gap and above the vibrations, and the polarisability is by Clausius and Mossotti's relation. A single permittivity is a mean over directions, and the single index and the reflectance follow from the mean electronic permittivity. The principal indices are listed lowest first, and the birefringence is their spread.", "Tensors have x along a and y in the plane of a and b, and a Born tensor is that of the atom at its site's listed position, with a row for each direction of the field. An element's sites are numbered in the structure's order.", "The listed frequencies are harmonic, at Γ and transverse, with each degenerate set given once. Stability away from Γ wasn't calculated.", "The remaining notes are on the crystal's structure and ground state.", "r²SCAN can choose the wrong magnetic order, or give one to a crystal that really has none."], "caution": "Some of these results are doubtful; see the notes after them.", "structure": {"cell": {"a": 5.244, "b": 5.263, "c": 7.627, "alpha": 82.74, "beta": 89.67, "gamma": 68.25}, "sites": [["Cu", "1a", 0, 0, 0], ["Cu", "2i", 0.1181, 0.7497, 0.638], ["Cu", "2i", 0.2846, 0.3824, 0.0544], ["P", "2i", 0.4505, 0.844, 0.2893], ["O", "2i", 0.0474, 0.6829, 0.8847], ["O", "2i", 0.189, 0.8993, 0.3988], ["O", "2i", 0.3034, 0.3766, 0.6111], ["O", "2i", 0.378, 0.7523, 0.1129], ["O", "2i", 0.4927, 0.8902, 0.7601]], "relaxed_in": "r²SCAN", "starting_structure": "a measured one from the Crystallography Open Database"}, "values": {"static_permittivity": 7.72, "electronic_permittivity": 3.49, "ionic_permittivity": 4.23, "refractive_index": 1.87, "principal_refractive_indices": [1.778, 1.858, 1.967], "birefringence": 0.188, "reflectance_below_the_gap": 0.092, "electronic_polarisability_Å3_per_formula_unit": 21.0, "static_permittivity_tensor": [[7.42, -0.63, -0.68], [-0.63, 8.92, 0.93], [-0.68, 0.93, 6.83]], "electronic_permittivity_tensor": [[3.34, -0.21, -0.06], [-0.21, 3.71, -0.2], [-0.06, -0.2, 3.43]], "born_charges_e": [{"site": "Cu1", "mean": 1.71, "tensor": [[1.64, -0.11, 0.6], [-0.4, 2.51, 0.25], [0.43, 0.16, 0.97]]}, {"site": "Cu2", "mean": 2.14, "tensor": [[1.65, -0.44, -0.27], [-0.22, 2.17, -0.16], [-0.24, -0.34, 2.6]]}, {"site": "Cu3", "mean": 1.9, "tensor": [[2.02, -0.2, -0.19], [-0.25, 2.31, -0.45], [-0.03, -0.21, 1.36]]}, {"site": "P", "mean": 3.71, "tensor": [[3.43, -0.2, 0.14], [-0.38, 3.94, -0.13], [-0.84, 0.17, 3.76]]}, {"site": "O1", "mean": -1.32, "tensor": [[-1.17, -0.1, 0.1], [0.07, -1.68, 0.01], [0.05, 0, -1.11]]}, {"site": "O2", "mean": -1.9, "tensor": [[-1.87, 0.49, 0.77], [0.58, -1.44, 0.01], [1.03, 0.13, -2.41]]}, {"site": "O3", "mean": -1.75, "tensor": [[-1.44, 0.73, -0.44], [0.85, -2.48, 0.44], [-0.14, 0.14, -1.32]]}, {"site": "O4", "mean": -1.86, "tensor": [[-1.85, 0.08, -0.31], [0, -1.87, -0.47], [-0.25, -0.54, -1.85]]}, {"site": "O5", "mean": -1.77, "tensor": [[-1.6, -0.32, -0.1], [-0.44, -2.21, 0.63], [0.2, 0.57, -1.51]]}], "infrared_active_frequencies_cm-1": [84, 115, 143, 159, 183, 195, 216, 254, 261, 269, 291, 424, 443, 468, 492, 501, 548, 558, 593, 626, 879, 940, 1008, 1124], "permittivity_that_each_adds": [0.34, 0.66, 0.55, 0.16, 0.08, 0.05, 0.14, 0.36, 0.2, 0.1, 0.11, 0.0, 0.2, 0.06, 0.28, 0.1, 0.13, 0.03, 0.04, 0.09, 0.14, 0.12, 0.13, 0.15], "other_optical_frequencies_cm-1": [68, 95, 117, 134, 163, 194, 208, 229, 245, 285, 290, 414, 428, 448, 472, 487, 558, 572, 587, 635, 909, 975, 1013, 1131], "highest_polar_longitudinal_frequency_cm-1": 1197}, "ground_state": {"method": "r²SCAN", "program": "dft", "energy_above_hull_meV_per_atom": 6, "magnetic_order": "antiferromagnetic"}, "notes_on_the_results": {"notes": ["Of the 4.23 that the ions add to the mean permittivity, 0.66 comes from the vibration at 115 cm⁻¹ (kinetic energy 79% Cu and 17% O), 0.55 from that at 143 cm⁻¹ (55% Cu, 35% O and 10% P) and 0.36 from that at 254 cm⁻¹ (53% Cu and 39% O). The lowest vibration that adds 0.1 or more is at 84 cm⁻¹ (90% Cu), and adds 0.34. The polar vibrations' mean frequency, weighted by what each adds and taken over inverse squares, is 166 cm⁻¹.", "The lowest optical vibration's kinetic energy is 91% Cu, and the highest one's 62% O and 38% P.", "Where the gap without exact exchange is narrow or closed, as it is here, HSE06's electronic permittivity can be far off.", "The structure's symmetry forbids piezoelectricity.", "For comparison, the crystal was relaxed again and calculated wholly in PBEsol, with a U of 7 eV on Cu. Its volume there is the same. That gives a mean electronic permittivity of 4.58 and a static one of 8.97, with the lowest vibration at 67 cm⁻¹. That relaxation, and any run in PBEsol with phonons or Berry phases, count in this record's times, but not in its values.", "The remaining notes are on the crystal's structure and ground state.", "Without a U, the gap in r²SCAN of a compound with moments on an open d shell can be several times too narrow."]}, "run_times": {"this_property": ["r²SCAN finite-difference Γ-point phonons with their ground state (34 atoms, 60 k-points, spin-polarised): 1.7 h on 16 vCPUs (AMD EPYC).", "r²SCAN single point with Berry-phase polarisation, 52 runs (34 atoms, 147 k-points, spin-polarised): 6.6 to 23 min each on 16 vCPUs (AMD EPYC), summing to 10 h.", "HSE06 single point (34 atoms, 24 k-points, spin-polarised): 82 s on 16 vCPUs (AMD EPYC).", "HSE06 DFPT permittivity and Born charges with their ground state (34 atoms, 24 k-points, spin-polarised): 51 min on 32 vCPUs (AMD EPYC).", "PBEsol+U single point, 3 runs (34 atoms, spin-polarised): from 9 s (30 k-points) to 28 s (112 k-points) on 16 vCPUs (AMD EPYC), summing to 54 s.", "PBEsol+U search for the lowest filling of the orbitals (34 atoms, 9 k-points, spin-polarised, light settings): 24 s on 4 vCPUs (AMD EPYC).", "PBEsol+U relaxation (34 atoms, 30 k-points, spin-polarised, 7 steps): 26 s on 16 vCPUs (AMD EPYC).", "PBEsol+U single point with band energies, 3 runs (34 atoms, 112 k-points, spin-polarised): from 41 s (bands at 30 k-points) to 2.1 min (bands at 100 k-points) on 16 vCPUs, summing to 4.4 min.", "PBEsol+U DFPT Γ-point phonons, permittivity and Born charges with their ground state (34 atoms, 40 k-points, 96-point k-mesh for the field's response in a reduced basis, spin-polarised): 83 min on 32 vCPUs (AMD EPYC).", "Together these used 262 vCPU-hours."]}}